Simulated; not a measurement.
{"series": "added F, on bare Cu(111)", "what_changes": "the coverage", "about": "These values are gathered from the members' own records, and the series may have further members that aren't given here. A pair of members is compared in the methods that have both. The methods disagree on it if two put it in opposite orders, each by more than any stated margin, and it's otherwise too close to tell if one is within that margin. Signs are counted likewise. A percentage is null where the mean size is within the margin. Agreement between methods doesn't show that they're right.", "quantities": [{"quantity": "the mean energy of 1/2 F₂(g) → F(surface), in eV", "methods_and_checks": ["r²SCAN+rVV10, on the lowest structures that a search on learned potentials and DFT's relaxations found. A mean or a change counts from the starting surface. RPBE and rev-vdW-DF2 are single points on the r²SCAN+rVV10 structures and lattice, and of those only rev-vdW-DF2 has dispersion. The cell keeps the untreated lattice, so a modified layer can be strained. Energies have no zero-point, thermal or spin–orbit terms, and none is a barrier. Against measurements, r²SCAN+rVV10 overbound atoms on metals by a mean 12% of their bonds (28% for halogens), where RPBE erred by 5%, and its shifts of levels were off by 38%. Both missed our marks."], "members": [{"member": "1.5 per nm², or 1/12 for each (1×1) cell of the unreconstructed face", "note": "The added atoms lie on the surface, and break none of its back bonds.", "r²SCAN+rVV10": -3.19, "RPBE": -2.43, "rev-vdW-DF2": -2.81}, {"member": "4.6 per nm², or 1/4 for each (1×1) cell of the unreconstructed face", "note": "The added atoms lie on the surface, and break none of its back bonds.", "r²SCAN+rVV10": -3.19, "RPBE": -2.43, "rev-vdW-DF2": -2.8}, {"member": "6.1 per nm², or 1/3 for each (1×1) cell of the unreconstructed face", "note": "The added atoms lie on the surface, and break none of its back bonds.", "r²SCAN+rVV10": -3.18, "RPBE": -2.44, "rev-vdW-DF2": -2.8}, {"member": "9.1 per nm², or 1/2 for each (1×1) cell of the unreconstructed face", "note": "The added atoms lie on the surface, and break none of its back bonds.", "r²SCAN+rVV10": -3.1, "RPBE": -2.35, "rev-vdW-DF2": -2.72}, {"member": "13.7 per nm², or 3/4 for each (1×1) cell of the unreconstructed face", "note": "Back bonds broken in the cell: 15. Added atoms that lie beneath a neighbour: 1. Atoms other than H, N, O, S and halogens that lie over 1.2 Å from the starting places that they best match: 2 Cu (up to 2.2 Å; 2 lifted by over 1.5 Å, and at most 2.1).", "r²SCAN+rVV10": -2.97, "RPBE": -2.28, "rev-vdW-DF2": -2.6}, {"member": "18.2 per nm², or 1 for each (1×1) cell of the unreconstructed face", "note": "Back bonds broken in the cell: 24. Added atoms that lie beneath a neighbour: 7. Atoms other than H, N, O, S and halogens that lie over 1.2 Å from the starting places that they best match: 3 Cu (up to 2.9 Å; 3 lifted by over 1.5 Å, and at most 2.7).", "r²SCAN+rVV10": -2.89, "RPBE": -2.23, "rev-vdW-DF2": -2.52}, {"member": "27.3 per nm², or 3/2 for each (1×1) cell of the unreconstructed face", "note": "Back bonds broken in the cell: 53. Added atoms that lie beneath a neighbour: 8. Atoms other than H, N, O, S and halogens that lie over 1.2 Å from the starting places that they best match: 9 Cu (up to 3.9 Å; 7 lifted by over 1.5 Å, and at most 3.6). With so many moved, another matching of the atoms could give far fewer broken and new bonds. New bonds among the surface's own atoms: 4 Cu–Cu. Its own record lists a doubt.", "r²SCAN+rVV10": -2.83, "RPBE": -2.19, "rev-vdW-DF2": -2.46}], "agreement": {"margin": 0.03, "all methods": {"on_each_member's_sign": {"agree": 7, "disagree": 0}, "on_each_pair's_order": {"agree": 18, "disagree": 0, "too_close_to_tell": 3}}, "RPBE against r²SCAN+rVV10": {"on_each_member's_sign": {"agree": 7, "disagree": 0}, "on_each_pair's_order": {"agree": 18, "disagree": 0, "too_close_to_tell": 3}, "mean_difference": 0.714, "mean_absolute_difference_as_percent_of_the_mean_size": 23.4, "mean_absolute_difference_in_changes_between_members_as_percent_of_their_mean_size": 32.8}, "rev-vdW-DF2 against r²SCAN+rVV10": {"on_each_member's_sign": {"agree": 7, "disagree": 0}, "on_each_pair's_order": {"agree": 18, "disagree": 0, "too_close_to_tell": 3}, "mean_difference": 0.377, "mean_absolute_difference_as_percent_of_the_mean_size": 12.4, "mean_absolute_difference_in_changes_between_members_as_percent_of_their_mean_size": 4.8}}}, {"quantity": "the change of the work function, in eV", "methods_and_checks": [{"for": ["1.5 per nm², or 1/12 for each (1×1) cell of the unreconstructed face", "4.6 per nm², or 1/4 for each (1×1) cell of the unreconstructed face", "6.1 per nm², or 1/3 for each (1×1) cell of the unreconstructed face", "9.1 per nm², or 1/2 for each (1×1) cell of the unreconstructed face"], "about": "r²SCAN+rVV10, on the lowest structures that a search on learned potentials and DFT's relaxations found. A mean or a change counts from the starting surface. RPBE and rev-vdW-DF2 are single points on the r²SCAN+rVV10 structures and lattice, and of those only rev-vdW-DF2 has dispersion. The cell keeps the untreated lattice, so a modified layer can be strained. Energies have no zero-point, thermal or spin–orbit terms, and none is a barrier. Against measurements, r²SCAN+rVV10 overbound atoms on metals by a mean 12% of their bonds (28% for halogens), where RPBE erred by 5%, and its shifts of levels were off by 38%. Both missed our marks."}, {"for": ["13.7 per nm², or 3/4 for each (1×1) cell of the unreconstructed face", "18.2 per nm², or 1 for each (1×1) cell of the unreconstructed face", "27.3 per nm², or 3/2 for each (1×1) cell of the unreconstructed face"], "about": "r²SCAN+rVV10, on the lowest structures that a search on learned potentials and DFT's relaxations found. A mean or a change counts from the starting surface. RPBE and rev-vdW-DF2 are single points on the r²SCAN+rVV10 structures and lattice, and of those only rev-vdW-DF2 has dispersion. The cell keeps the untreated lattice, so a modified layer can be strained. Energies have no zero-point, thermal or spin–orbit terms, and none is a barrier. Against measurements, r²SCAN+rVV10 overbound atoms on metals by a mean 12% of their bonds (28% for halogens), where RPBE erred by 5%, and its shifts of levels were off by 38%. Both missed our marks. A rebuilt layer's shift of levels depends on the structure that its search ended in, which all the methods share. In 76 such layers a second search moved it by a mean 22% (0.24 eV) in r²SCAN+rVV10, and by up to 2 eV, with a change of sign. It moved 78 plain overlayers' shifts by a mean 4%, and seven of those by 0.05 to 0.5 eV."}], "members": [{"member": "1.5 per nm², or 1/12 for each (1×1) cell of the unreconstructed face", "r²SCAN+rVV10": 0.2, "RPBE": 0.21, "rev-vdW-DF2": 0.22}, {"member": "4.6 per nm², or 1/4 for each (1×1) cell of the unreconstructed face", "r²SCAN+rVV10": 0.67, "RPBE": 0.66, "rev-vdW-DF2": 0.69}, {"member": "6.1 per nm², or 1/3 for each (1×1) cell of the unreconstructed face", "r²SCAN+rVV10": 0.94, "RPBE": 0.93, "rev-vdW-DF2": 0.96}, {"member": "9.1 per nm², or 1/2 for each (1×1) cell of the unreconstructed face", "r²SCAN+rVV10": 1.9, "RPBE": 1.81, "rev-vdW-DF2": 1.84}, {"member": "13.7 per nm², or 3/4 for each (1×1) cell of the unreconstructed face", "r²SCAN+rVV10": 1.14, "RPBE": 1.35, "rev-vdW-DF2": 1.44}, {"member": "18.2 per nm², or 1 for each (1×1) cell of the unreconstructed face", "r²SCAN+rVV10": 1.51, "RPBE": 1.72, "rev-vdW-DF2": 1.8}, {"member": "27.3 per nm², or 3/2 for each (1×1) cell of the unreconstructed face", "note": "Its own record lists a doubt.", "r²SCAN+rVV10": 0.73, "RPBE": 1.03, "rev-vdW-DF2": 1.19}], "agreement": {"margin": 0.03, "all methods": {"on_each_member's_sign": {"agree": 7, "disagree": 0}, "on_each_pair's_order": {"agree": 20, "disagree": 1}}, "RPBE against r²SCAN+rVV10": {"on_each_member's_sign": {"agree": 7, "disagree": 0}, "on_each_pair's_order": {"agree": 20, "disagree": 1}, "mean_difference": 0.0886, "mean_absolute_difference_as_percent_of_the_mean_size": 11.8, "mean_absolute_difference_in_changes_between_members_as_percent_of_their_mean_size": 25.5}, "rev-vdW-DF2 against r²SCAN+rVV10": {"on_each_member's_sign": {"agree": 7, "disagree": 0}, "on_each_pair's_order": {"agree": 20, "disagree": 1}, "mean_difference": 0.15, "mean_absolute_difference_as_percent_of_the_mean_size": 16.5, "mean_absolute_difference_in_changes_between_members_as_percent_of_their_mean_size": 33.2}}}, {"quantity": "the energy to take off Cu(g), in eV", "methods_and_checks": ["r²SCAN+rVV10. Each value is one local removal from the lowest structure that a search found, with ligands from within 5 Å. What stays behind was only relaxed, so a value is an upper bound, and can jump by several eV between members with the atom that was within reach and how well its hole heals. All the methods share those structures, so their agreement doesn't make such a jump a trend in etching. None has been checked against a measurement. RPBE and rev-vdW-DF2 are single points on the r²SCAN+rVV10 structures and lattice, and of those only rev-vdW-DF2 has dispersion. The cell keeps the untreated lattice, so a modified layer can be strained. Energies have no zero-point, thermal or spin–orbit terms, and none is a barrier."], "members": [{"member": "1.5 per nm², or 1/12 for each (1×1) cell of the unreconstructed face", "note": "Bonds cut: 9 Cu–Cu and 1 Cu–F.", "r²SCAN+rVV10": 4.83, "RPBE": 3.42, "rev-vdW-DF2": 4.13}, {"member": "4.6 per nm², or 1/4 for each (1×1) cell of the unreconstructed face", "note": "Bonds cut: 9 Cu–Cu and 1 Cu–F.", "r²SCAN+rVV10": 4.61, "RPBE": 3.13, "rev-vdW-DF2": 3.9}, {"member": "6.1 per nm², or 1/3 for each (1×1) cell of the unreconstructed face", "note": "Bonds cut: 9 Cu–Cu and 1 Cu–F.", "r²SCAN+rVV10": 4.62, "RPBE": 3.16, "rev-vdW-DF2": 3.92}, {"member": "9.1 per nm², or 1/2 for each (1×1) cell of the unreconstructed face", "note": "Bonds cut: 9 Cu–Cu and 1 Cu–F.", "r²SCAN+rVV10": 4.49, "RPBE": 3.04, "rev-vdW-DF2": 3.8}, {"member": "13.7 per nm², or 3/4 for each (1×1) cell of the unreconstructed face", "note": "Bonds cut: 7 Cu–Cu and 4 Cu–F.", "r²SCAN+rVV10": 4.48, "RPBE": 2.98, "rev-vdW-DF2": 3.83}, {"member": "18.2 per nm², or 1 for each (1×1) cell of the unreconstructed face", "note": "Bonds cut: 7 Cu–Cu and 3 Cu–F.", "r²SCAN+rVV10": 4.08, "RPBE": 2.79, "rev-vdW-DF2": 3.45}, {"member": "27.3 per nm², or 3/2 for each (1×1) cell of the unreconstructed face", "note": "Bonds cut: 4 Cu–F. Its own record lists a doubt.", "r²SCAN+rVV10": 4.19, "RPBE": 3.68, "rev-vdW-DF2": 4.04}], "agreement": {"margin": 0.03, "all methods": {"on_each_member's_sign": {"agree": 7, "disagree": 0}, "on_each_pair's_order": {"agree": 14, "disagree": 5, "too_close_to_tell": 2}}, "RPBE against r²SCAN+rVV10": {"on_each_member's_sign": {"agree": 7, "disagree": 0}, "on_each_pair's_order": {"agree": 14, "disagree": 5, "too_close_to_tell": 2}, "mean_difference": -1.3, "mean_absolute_difference_as_percent_of_the_mean_size": 29.1, "mean_absolute_difference_in_changes_between_members_as_percent_of_their_mean_size": 104.9}, "rev-vdW-DF2 against r²SCAN+rVV10": {"on_each_member's_sign": {"agree": 7, "disagree": 0}, "on_each_pair's_order": {"agree": 15, "disagree": 4, "too_close_to_tell": 2}, "mean_difference": -0.604, "mean_absolute_difference_as_percent_of_the_mean_size": 13.5, "mean_absolute_difference_in_changes_between_members_as_percent_of_their_mean_size": 57.7}}}, {"quantity": "the energy to take off CuF(g), in eV", "methods_and_checks": ["r²SCAN+rVV10. Each value is one local removal from the lowest structure that a search found, with ligands from within 5 Å. What stays behind was only relaxed, so a value is an upper bound, and can jump by several eV between members with the atom that was within reach and how well its hole heals. All the methods share those structures, so their agreement doesn't make such a jump a trend in etching. None has been checked against a measurement. RPBE and rev-vdW-DF2 are single points on the r²SCAN+rVV10 structures and lattice, and of those only rev-vdW-DF2 has dispersion. The cell keeps the untreated lattice, so a modified layer can be strained. Energies have no zero-point, thermal or spin–orbit terms, and none is a barrier."], "members": [{"member": "1.5 per nm², or 1/12 for each (1×1) cell of the unreconstructed face", "note": "Bonds cut: 9 Cu–Cu and 3 Cu–F. It had none of its 1 ligand, and took 1 from other atoms.", "r²SCAN+rVV10": 4.78, "RPBE": 3.02, "rev-vdW-DF2": 3.92}, {"member": "4.6 per nm², or 1/4 for each (1×1) cell of the unreconstructed face", "note": "Bonds cut: 9 Cu–Cu and 2 Cu–F. It had 1 of its 1 ligand already.", "r²SCAN+rVV10": 4.54, "RPBE": 2.7, "rev-vdW-DF2": 3.66}, {"member": "6.1 per nm², or 1/3 for each (1×1) cell of the unreconstructed face", "note": "Bonds cut: 9 Cu–Cu and 2 Cu–F. It had 1 of its 1 ligand already. With the rest in its lowest known form it would be 4.28 eV in r²SCAN+rVV10.", "r²SCAN+rVV10": 4.51, "RPBE": 2.69, "rev-vdW-DF2": 3.64}, {"member": "9.1 per nm², or 1/2 for each (1×1) cell of the unreconstructed face", "note": "Bonds cut: 9 Cu–Cu and 2 Cu–F. It had 1 of its 1 ligand already.", "r²SCAN+rVV10": 4.02, "RPBE": 2.17, "rev-vdW-DF2": 3.18}, {"member": "13.7 per nm², or 3/4 for each (1×1) cell of the unreconstructed face", "note": "Bonds cut: 9 Cu–Cu and 2 Cu–F. It had 1 of its 1 ligand already.", "r²SCAN+rVV10": 4.03, "RPBE": 2.1, "rev-vdW-DF2": 3.13}, {"member": "18.2 per nm², or 1 for each (1×1) cell of the unreconstructed face", "note": "Bonds cut: 7 Cu–Cu and 4 Cu–F. It had 1 of its 1 ligand already.", "r²SCAN+rVV10": 3.72, "RPBE": 1.7, "rev-vdW-DF2": 2.85}, {"member": "27.3 per nm², or 3/2 for each (1×1) cell of the unreconstructed face", "note": "Bonds cut: 4 Cu–F. It had 1 of its 1 ligand already. Its own record lists a doubt.", "r²SCAN+rVV10": 3.75, "RPBE": 2.31, "rev-vdW-DF2": 3.19}], "agreement": {"margin": 0.03, "all methods": {"on_each_member's_sign": {"agree": 7, "disagree": 0}, "on_each_pair's_order": {"agree": 16, "disagree": 2, "too_close_to_tell": 3}}, "RPBE against r²SCAN+rVV10": {"on_each_member's_sign": {"agree": 7, "disagree": 0}, "on_each_pair's_order": {"agree": 16, "disagree": 2, "too_close_to_tell": 3}, "mean_difference": -1.81, "mean_absolute_difference_as_percent_of_the_mean_size": 43.1, "mean_absolute_difference_in_changes_between_members_as_percent_of_their_mean_size": 40.2}, "rev-vdW-DF2 against r²SCAN+rVV10": {"on_each_member's_sign": {"agree": 7, "disagree": 0}, "on_each_pair's_order": {"agree": 16, "disagree": 1, "too_close_to_tell": 4}, "mean_difference": -0.826, "mean_absolute_difference_as_percent_of_the_mean_size": 19.7, "mean_absolute_difference_in_changes_between_members_as_percent_of_their_mean_size": 21.1}}}, {"quantity": "the energy to take off CuF₂(g), in eV", "methods_and_checks": ["r²SCAN+rVV10. Each value is one local removal from the lowest structure that a search found, with ligands from within 5 Å. What stays behind was only relaxed, so a value is an upper bound, and can jump by several eV between members with the atom that was within reach and how well its hole heals. All the methods share those structures, so their agreement doesn't make such a jump a trend in etching. None has been checked against a measurement. RPBE and rev-vdW-DF2 are single points on the r²SCAN+rVV10 structures and lattice, and of those only rev-vdW-DF2 has dispersion. The cell keeps the untreated lattice, so a modified layer can be strained. Energies have no zero-point, thermal or spin–orbit terms, and none is a barrier."], "members": [{"member": "4.6 per nm², or 1/4 for each (1×1) cell of the unreconstructed face", "note": "Bonds cut: 9 Cu–Cu and 5 Cu–F. It had 1 of its 2 ligands, and took 1 from other atoms. With the rest in its lowest known form it would be 4.47 eV in r²SCAN+rVV10.", "r²SCAN+rVV10": 4.68, "RPBE": 2.64, "rev-vdW-DF2": 3.86}, {"member": "6.1 per nm², or 1/3 for each (1×1) cell of the unreconstructed face", "note": "Bonds cut: 9 Cu–Cu and 5 Cu–F. It had 1 of its 2 ligands, and took 1 from other atoms. With the rest in its lowest known form it would be 4.45 eV in r²SCAN+rVV10.", "r²SCAN+rVV10": 4.62, "RPBE": 2.61, "rev-vdW-DF2": 3.82}, {"member": "9.1 per nm², or 1/2 for each (1×1) cell of the unreconstructed face", "note": "Bonds cut: 9 Cu–Cu and 5 Cu–F. It had 1 of its 2 ligands, and took 1 from other atoms. With the rest in its lowest known form it would be 3.72 eV in r²SCAN+rVV10.", "r²SCAN+rVV10": 3.92, "RPBE": 1.82, "rev-vdW-DF2": 3.13}, {"member": "13.7 per nm², or 3/4 for each (1×1) cell of the unreconstructed face", "note": "Bonds cut: 5 Cu–F. It had 2 of its 2 ligands already.", "r²SCAN+rVV10": 3.66, "RPBE": 1.84, "rev-vdW-DF2": 2.86}, {"member": "18.2 per nm², or 1 for each (1×1) cell of the unreconstructed face", "note": "Bonds cut: 5 Cu–F. It had 2 of its 2 ligands already.", "r²SCAN+rVV10": 3.51, "RPBE": 1.83, "rev-vdW-DF2": 2.62}, {"member": "27.3 per nm², or 3/2 for each (1×1) cell of the unreconstructed face", "note": "Bonds cut: 4 Cu–F. It had 2 of its 2 ligands already. Its own record lists a doubt.", "r²SCAN+rVV10": 3.52, "RPBE": 1.65, "rev-vdW-DF2": 2.62}], "agreement": {"margin": 0.03, "all methods": {"on_each_member's_sign": {"agree": 6, "disagree": 0}, "on_each_pair's_order": {"agree": 10, "disagree": 0, "too_close_to_tell": 5}}, "RPBE against r²SCAN+rVV10": {"on_each_member's_sign": {"agree": 6, "disagree": 0}, "on_each_pair's_order": {"agree": 10, "disagree": 0, "too_close_to_tell": 5}, "mean_difference": -1.92, "mean_absolute_difference_as_percent_of_the_mean_size": 48.2, "mean_absolute_difference_in_changes_between_members_as_percent_of_their_mean_size": 30.8}, "rev-vdW-DF2 against r²SCAN+rVV10": {"on_each_member's_sign": {"agree": 6, "disagree": 0}, "on_each_pair's_order": {"agree": 14, "disagree": 0, "too_close_to_tell": 1}, "mean_difference": -0.833, "mean_absolute_difference_as_percent_of_the_mean_size": 20.9, "mean_absolute_difference_in_changes_between_members_as_percent_of_their_mean_size": 8.9}}}]}